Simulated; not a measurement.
{"material": "amorphous SiO₂/largely crystalline HfO₂ with an oxide layer of 50% Lu and 50% Mg", "family": "dipole layers between amorphous silica and largely crystalline hafnia", "design": {"dopant": "Mg", "codopant": "Lu", "share": 50}, "added_cations_1e14_per_cm2": {"Lu": 3.63, "Mg": 3.63}, "method": "Learned potentials made this structure. NEP89 quenched the two films, and PET-MAD relaxed them, and then, with every mass set to 25 u, melted the middle of the stack at 5000 K, held it at 3200 K for 4.5 ps, cooled it to 1400 K in 9 ps and then to 100 K, and relaxed it. r²SCAN at 500 eV (PAW, Γ point, dipole correction) then relaxed it for up to 12 steps, towards 0.12 eV/Å. Atoms tagged 0 stayed where the potentials put them, and those tagged 2 moved as one body. The undoped stacks' and crystalline oxides' values were calculated beforehand in the DFT code, with the same PAW files. A threshold shift is the vacuum step of a blank, which is the same stack with a layer of HfO₂, less this stack's.", "check_against_measurements": "This method missed its check: for six elements, differences between mean shifts were 0.32 V off, where 0.25 was allowed and predicting no change gives 0.44. That supports a large change's direction, and not its size. The other quantities are unchecked. No measured shift was compared for Lu.", "limits": "There is no silicon channel, gate metal or fixed charge, and the layer was put at the interface by hand. The potentials have no explicit long-range electrostatics. PET-MAD's energies favour large dipoles more than r²SCAN's do, so it probably exaggerates differences between layers. The slab's free faces can set its gap. The melt's height is fixed by an assumed volume for each oxide, which the added thickness mostly repeats.", "note": "This is one small glass. Its step scatters from glass to glass by 0.6 to 1.2 V, depending on the layer, so only the mean of many is a prediction. A state's shares are as the DFT code divides it among the atoms, and another division would give other shares.", "zero_of_the_shifts": "The blank only adds HfO₂ to HfO₂, which should shift nothing, yet its vacuum step lies 0.26 ± 0.05 V from that of the stack with no layer, for an unknown cause. So the zero of these shifts is unsure by about that much, and those from the blank were mostly more negative than the measured ones.", "threshold_shift_of_all_cells_V": {"mean": -0.289, "standard_error": 0.077, "cells": 128, "mean_from_the_stack_with_no_layer": -0.025}, "r2SCAN": {"vacuum_step_hafnia_less_silica_eV": -1.475, "slab_gap_eV": 4.206, "highest_filled_state_shares": {"Si": 0.0, "O": 0.92, "Hf": 0.04, "Lu": 0.04, "Mg": 0.0}, "lowest_empty_state_shares": {"Si": 0.01, "O": 0.47, "Hf": 0.45, "Lu": 0.01, "Mg": 0.07}, "threshold_shift_V": -0.927, "largest_force_left_eV_per_angstrom": 0.084, "dopants": {"Lu": {"effective_coordination_number": 5.13, "oxygen_bond_angstrom": 2.188, "share_of_its_oxygens_on_Si": 0.63, "share_of_its_oxygens_on_Hf": 0.47}, "Mg": {"effective_coordination_number": 4.15, "oxygen_bond_angstrom": 2.036, "share_of_its_oxygens_on_Si": 0.44, "share_of_its_oxygens_on_Hf": 0.56}}, "Si_O_Si_bridges": 41, "oxygens_on_one_Si": 14, "O_O_bonds": 0}, "structure_from_the_learned_potentials": {"cell_angstrom": [10.5, 10.5, 29.0], "elements": "Si O O O O O Si Si Si O O Si O O O O Si O Si O O Si Si O O O Si O O Si O O Si Si O Si O Si O O Si Si Si O O O O O Si O O O O O O O O O Si O O O Si O Si O Si O O O Si O Hf Hf Hf O O O O O O O O O O O O Hf Hf Hf O O Hf Hf Hf O Hf Hf O Hf Hf O O O O O Hf O O O Hf Hf O Hf O O O Hf O Hf O O O O O O O O Hf O O O O O O Hf Hf Hf O Hf O O O O Lu O Mg O O O Mg Mg Lu O O Lu O Lu O O O Mg", "tags": "111000101110100101011000000101000111100011001001010100101011011010010101222211222112211111121122212121211122111121112212211112222212212122211122111111111111111111", "positions_angstrom": [[8.844, 6.017, 11.519], [8.939, 5.282, 10.086], [5.408, 9.189, 10.235], [1.648, 9.165, 5.841], [3.771, 7.743, 5.463], [7.476, 1.032, 6.104], [9.048, 8.52, 14.375], [8.667, 5.42, 8.517], [6.659, 4.14, 12.66], [1.285, 0.586, 12.865], [6.094, 3.706, 11.217], [5.131, 8.196, 6.25], [3.3, 9.873, 11.638], [7.151, 5.95, 8.397], [3.136, 3.356, 7.406], [7.925, 7.394, 11.405], [9.757, 3.975, 6.495], [5.612, 5.034, 13.503], [4.71, 3.02, 7.378], [3.667, 2.731, 11.111], [2.006, 4.241, 9.613], [0.182, 9.459, 6.457], [2.316, 7.725, 6.159], [6.136, 0.165, 8.126], [9.752, 8.157, 6.12], [8.655, 4.036, 7.683], [6.038, 0.501, 6.566], [4.693, 7.785, 12.419], [9.465, 2.635, 5.69], [2.348, 3.752, 11.142], [4.958, 1.707, 6.44], [1.26, 6.576, 5.74], [10.224, 6.617, 6.305], [4.204, 8.627, 11.123], [8.913, 9.922, 15.284], [5.158, 2.582, 10.496], [6.934, 2.926, 13.722], [5.891, 5.716, 7.408], [1.317, 1.88, 8.708], [0.708, 3.971, 7.212], [6.369, 10.378, 9.732], [4.307, 0.864, 15.215], [0.189, 0.71, 8.867], [9.818, 6.382, 7.876], [9.23, 9.149, 12.815], [0.458, 9.828, 8.033], [9.933, 0.17, 5.741], [5.946, 1.169, 10.645], [9.016, 1.282, 6.457], [1.082, 2.858, 11.63], [6.062, 6.858, 6.234], [0.003, 0.632, 10.493], [9.345, 1.273, 8.078], [4.539, 5.926, 8.3], [3.466, 7.58, 10.13], [2.402, 7.455, 7.769], [10.254, 6.222, 12.156], [9.585, 5.311, 5.566], [0.294, 1.471, 11.9], [2.594, 5.01, 12.063], [4.741, 8.423, 7.821], [3.011, 6.038, 14.458], [2.368, 9.895, 12.992], [5.104, 2.772, 8.923], [7.983, 9.003, 11.702], [5.697, 9.625, 5.744], [1.774, 3.389, 8.277], [9.451, 1.873, 12.731], [5.662, 4.224, 6.808], [5.848, 0.47, 14.91], [3.788, 7.325, 8.576], [7.853, 9.825, 10.263], [4.39, 4.519, 23.097], [7.89, 9.771, 23.115], [6.14, 1.854, 22.0], [7.89, 0.739, 21.723], [2.704, 4.473, 19.489], [4.424, 6.623, 18.186], [6.142, 8.477, 23.484], [4.391, 3.266, 21.512], [7.894, 8.52, 21.53], [5.553, 5.028, 16.396], [8.398, 5.001, 15.487], [6.138, 5.666, 23.53], [6.137, 0.42, 23.536], [2.6, 1.761, 19.757], [3.101, 9.78, 18.856], [2.117, 9.885, 17.133], [0.705, 7.747, 19.107], [3.647, 6.511, 16.227], [2.485, 8.108, 16.526], [4.39, 0.738, 21.715], [6.963, 6.356, 15.84], [1.258, 3.192, 19.457], [4.39, 9.773, 23.112], [0.89, 0.74, 21.716], [0.89, 4.52, 23.103], [4.426, 0.998, 18.935], [4.393, 8.518, 21.529], [9.574, 0.715, 16.706], [7.889, 4.518, 23.101], [3.879, 0.474, 16.75], [2.64, 0.423, 23.533], [4.722, 2.641, 17.932], [6.205, 7.264, 19.952], [0.597, 3.404, 17.548], [2.642, 7.109, 22.01], [9.637, 3.227, 23.476], [5.624, 9.798, 19.003], [9.747, 2.327, 19.93], [4.427, 4.529, 18.464], [9.994, 5.006, 16.801], [9.643, 8.479, 23.486], [4.399, 8.195, 19.412], [6.265, 1.649, 19.905], [6.436, 4.498, 19.301], [7.891, 5.994, 21.717], [9.64, 1.857, 22.004], [5.254, 7.555, 15.59], [9.642, 7.11, 22.011], [2.642, 5.667, 23.53], [8.256, 1.03, 18.233], [9.5, 7.053, 19.898], [7.789, 6.923, 17.498], [1.07, 0.994, 16.338], [2.642, 3.227, 23.468], [0.886, 3.267, 21.518], [9.641, 0.422, 23.537], [2.64, 1.856, 21.999], [7.89, 3.267, 21.515], [0.444, 4.409, 15.016], [9.64, 5.667, 23.53], [0.892, 5.992, 21.716], [8.817, 4.476, 18.437], [0.891, 8.517, 21.529], [7.713, 6.121, 19.278], [0.89, 9.774, 23.111], [6.141, 7.109, 22.009], [6.139, 3.225, 23.47], [7.904, 2.858, 19.316], [3.895, 2.398, 14.929], [2.527, 7.387, 19.894], [4.392, 5.992, 21.712], [2.64, 8.479, 23.483], [1.952, 3.144, 15.843], [10.115, 7.496, 14.924], [5.39, 3.675, 15.016], [6.881, 9.792, 12.626], [0.499, 6.414, 17.699], [0.334, 9.443, 18.053], [7.348, 10.348, 19.698], [4.042, 5.962, 12.835], [1.079, 6.542, 13.685], [7.538, 7.863, 14.461], [8.097, 4.892, 12.514], [5.559, 8.909, 14.042], [1.805, 8.464, 13.286], [7.855, 0.941, 13.867], [3.48, 10.279, 14.237], [3.059, 4.626, 16.842], [8.932, 2.071, 15.502], [9.156, 3.658, 14.149]]}, "structure_after_r2SCAN": {"cell_angstrom": [10.5, 10.5, 29.0], "elements": "Si O O O O O Si Si Si O O Si O O O O Si O Si O O Si Si O O O Si O O Si O O Si Si O Si O Si O O Si Si Si O O O O O Si O O O O O O O O O Si O O O Si O Si O Si O O O Si O Hf Hf Hf O O O O O O O O O O O O Hf Hf Hf O O Hf Hf Hf O Hf Hf O Hf Hf O O O O O Hf O O O Hf Hf O Hf O O O Hf O Hf O O O O O O O O Hf O O O O O O Hf Hf Hf O Hf O O O O Lu O Mg O O O Mg Mg Lu O O Lu O Lu O O O Mg", "tags": "111000101110100101011000000101000111100011001001010100101011011010010101222211222112211111121122212121211122111121112212211112222212212122211122111111111111111111", "positions_angstrom": [[8.864, 5.973, 11.478], [8.939, 5.2, 10.068], [5.411, 9.175, 10.215], [1.648, 9.165, 5.841], [3.771, 7.743, 5.463], [7.476, 1.032, 6.104], [9.068, 8.414, 14.287], [8.667, 5.42, 8.517], [6.709, 4.104, 12.634], [1.275, 0.49, 12.857], [6.105, 3.71, 11.194], [5.131, 8.196, 6.25], [3.301, 9.838, 11.612], [7.151, 5.95, 8.397], [3.136, 3.356, 7.406], [7.913, 7.324, 11.341], [9.757, 3.975, 6.495], [5.692, 5.022, 13.496], [4.71, 3.02, 7.378], [3.693, 2.696, 11.109], [2.011, 4.222, 9.621], [0.182, 9.459, 6.457], [2.316, 7.725, 6.159], [6.136, 0.165, 8.126], [9.752, 8.157, 6.12], [8.655, 4.036, 7.683], [6.038, 0.501, 6.566], [4.714, 7.74, 12.382], [9.465, 2.635, 5.69], [2.365, 3.698, 11.13], [4.958, 1.707, 6.44], [1.26, 6.576, 5.74], [10.224, 6.617, 6.305], [4.214, 8.6, 11.103], [8.933, 9.808, 15.2], [5.183, 2.564, 10.488], [6.941, 2.85, 13.65], [5.891, 5.716, 7.408], [1.317, 1.88, 8.708], [0.708, 3.971, 7.212], [6.383, 10.358, 9.722], [4.308, 0.771, 15.143], [0.189, 0.71, 8.867], [9.818, 6.382, 7.876], [9.263, 9.054, 12.736], [0.458, 9.828, 8.033], [9.933, 0.17, 5.741], [5.978, 1.156, 10.64], [9.016, 1.282, 6.457], [1.121, 2.783, 11.632], [6.062, 6.858, 6.234], [0.02, 0.582, 10.482], [9.345, 1.273, 8.078], [4.539, 5.926, 8.3], [3.453, 7.56, 10.125], [2.402, 7.455, 7.769], [10.29, 6.231, 12.045], [9.585, 5.311, 5.566], [0.317, 1.402, 11.887], [2.596, 4.96, 12.053], [4.741, 8.423, 7.821], [3.051, 5.9, 14.395], [2.367, 9.8, 12.961], [5.104, 2.772, 8.923], [8.006, 8.933, 11.642], [5.697, 9.625, 5.744], [1.774, 3.389, 8.277], [9.469, 1.816, 12.688], [5.662, 4.224, 6.808], [5.851, 0.391, 14.836], [3.788, 7.325, 8.576], [7.867, 9.776, 10.213], [4.337, 4.415, 22.953], [7.837, 9.667, 22.971], [6.086, 1.75, 21.856], [7.837, 0.635, 21.578], [2.634, 4.366, 19.385], [4.392, 6.475, 18.115], [6.088, 8.373, 23.34], [4.338, 3.162, 21.368], [7.84, 8.417, 21.385], [5.56, 4.919, 16.33], [8.384, 4.861, 15.403], [6.084, 5.562, 23.385], [6.083, 0.316, 23.392], [2.546, 1.658, 19.617], [3.044, 9.687, 18.752], [2.115, 9.788, 17.006], [0.67, 7.677, 18.97], [3.656, 6.401, 16.158], [2.479, 7.986, 16.479], [4.337, 0.634, 21.571], [6.95, 6.227, 15.705], [1.2, 3.08, 19.326], [4.336, 9.669, 22.968], [0.836, 0.636, 21.571], [0.836, 4.416, 22.958], [4.387, 0.889, 18.817], [4.339, 8.414, 21.384], [9.601, 0.596, 16.62], [7.835, 4.414, 22.956], [3.892, 0.371, 16.674], [2.586, 0.319, 23.389], [4.711, 2.535, 17.832], [6.163, 7.165, 19.816], [0.572, 3.304, 17.409], [2.588, 7.005, 21.865], [9.583, 3.123, 23.331], [5.579, 9.688, 18.869], [9.697, 2.216, 19.793], [4.381, 4.406, 18.405], [9.974, 4.911, 16.701], [9.59, 8.375, 23.341], [4.352, 8.09, 19.279], [6.228, 1.539, 19.771], [6.417, 4.396, 19.185], [7.837, 5.89, 21.573], [9.586, 1.753, 21.86], [5.255, 7.446, 15.516], [9.588, 7.006, 21.866], [2.588, 5.563, 23.386], [8.231, 0.935, 18.094], [9.46, 6.985, 19.756], [7.756, 6.824, 17.361], [1.092, 0.911, 16.221], [2.588, 3.123, 23.323], [0.832, 3.163, 21.374], [9.588, 0.318, 23.392], [2.587, 1.752, 21.854], [7.836, 3.163, 21.371], [0.453, 4.34, 14.892], [9.586, 5.563, 23.386], [0.838, 5.888, 21.572], [8.815, 4.395, 18.347], [0.837, 8.413, 21.384], [7.678, 6.037, 19.141], [0.837, 9.67, 22.967], [6.087, 7.005, 21.864], [6.085, 3.121, 23.325], [7.858, 2.763, 19.175], [3.896, 2.299, 14.832], [2.477, 7.293, 19.758], [4.338, 5.888, 21.567], [2.587, 8.375, 23.338], [1.944, 3.058, 15.725], [10.124, 7.371, 14.828], [5.382, 3.576, 14.955], [6.913, 9.721, 12.573], [0.475, 6.317, 17.594], [0.295, 9.38, 17.897], [7.308, 10.261, 19.518], [4.093, 5.901, 12.782], [1.113, 6.397, 13.606], [7.556, 7.755, 14.359], [8.156, 4.836, 12.487], [5.603, 8.824, 14.003], [1.833, 8.354, 13.231], [7.864, 0.871, 13.812], [3.462, 10.176, 14.21], [3.067, 4.499, 16.753], [8.961, 1.963, 15.419], [9.202, 3.546, 14.073]]}, "run_times": ["melt and quench of 2 cells with the learned potential PET-MAD, 64 runs (162 atoms): 2,270 to 4,951 s each on 4 vCPUs (AMD EPYC, Intel Xeon).", "r²SCAN relaxation, 128 runs (162 atoms): 87 to 965 s each on 16 vCPUs (AMD EPYC, Intel Xeon).", "HSE06 single point, 4 runs (162 atoms): 624 to 1,263 s each on 16 vCPUs (AMD EPYC, Intel Xeon)."]}